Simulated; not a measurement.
{"formula": "KHoP4O12", "space_group": "C2/c", "property": "dielectric response", "method": {"name": "r²SCAN perturbation theory, at 0 K", "program": "our DFT code", "known_error": "In our tests against measurements, in r²SCAN, electronic permittivities of main-group and closed-shell compounds were typically 4% too high (65 crystals); in oxides with 4f in the core, three electronic ones were within 7%."}, "notes": ["The indices and the reflectance, at normal incidence, hold well below the gap and above the vibrations, and the polarisability is by Clausius and Mossotti's relation. A single permittivity is a mean over directions, and the single index and the reflectance follow from the mean electronic permittivity. The principal indices are listed lowest first, and the birefringence is their spread.", "Tensors have x along a and y in the plane of a and b, and a Born tensor is that of the atom at its site's listed position, with a row for each direction of the field. An element's sites are numbered in the structure's order.", "The listed frequencies are harmonic, at Γ and transverse, with each degenerate set given once. Stability away from Γ wasn't calculated.", "The remaining notes are on the crystal's structure and ground state.", "Ho is calculated as trivalent, with its 4f electrons held in the core, so their moment and levels are left out. Its PAW file is pslibrary's, regenerated with an added f projector that was set by agreement with VASP.", "The gap in r²SCAN is usually too narrow, but the 4f levels that are left out, above all Pr's and Tb's, can really lie inside a wide gap, and make the real one narrower still."], "caution": "Some of these results are doubtful; see the notes after them.", "structure": {"cell": {"a": 7.796, "b": 12.299, "c": 10.398, "beta": 111.1}, "sites": [["K", "4e", 0, 0.1837, 0.25], ["Ho", "4e", 0, 0.8809, 0.25], ["P", "8f", 0.0427, 0.3282, 0.9972], ["P", "8f", 0.2198, 0.4766, 0.4395], ["O", "8f", 0.0561, 0.2414, 0.6018], ["O", "8f", 0.0676, 0.429, 0.91], ["O", "8f", 0.0995, 0.3702, 0.4334], ["O", "8f", 0.1444, 0.01, 0.4176], ["O", "8f", 0.2135, 0.3003, 0.1149], ["O", "8f", 0.2195, 0.0289, 0.6796]], "relaxed_in": "r²SCAN", "starting_structure": "a calculated one from the Materials Project"}, "values": {"static_permittivity": null, "electronic_permittivity": 2.6, "ionic_permittivity": null, "refractive_index": 1.61, "principal_refractive_indices": [1.611, 1.611, 1.619], "birefringence": 0.008, "reflectance_below_the_gap": 0.055, "electronic_polarisability_Å3_per_formula_unit": 19.3, "static_permittivity_tensor": null, "electronic_permittivity_tensor": [[2.62, 0, -0.01], [0, 2.6, 0], [-0.01, 0, 2.6]], "born_charges_e": [{"site": "K", "mean": 1.25, "tensor": [[1.19, 0, 0.01], [0, 1.34, 0], [-0.03, 0, 1.22]]}, {"site": "Ho", "mean": 4.1, "tensor": [[4.08, 0, 0.34], [0, 3.74, 0], [-0.15, 0, 4.47]]}, {"site": "P1", "mean": 3.6, "tensor": [[3.67, -0.1, -0.26], [-0.29, 3.93, 0.28], [0.32, 0.23, 3.2]]}, {"site": "P2", "mean": 3.6, "tensor": [[3.88, 0.32, -0.11], [-0.24, 3.56, 0.37], [-0.27, 0.17, 3.37]]}, {"site": "O1", "mean": -1.64, "tensor": [[-1.23, -0.05, 0.02], [-0.03, -2.0, 0.92], [-0.05, 0.77, -1.7]]}, {"site": "O2", "mean": -1.68, "tensor": [[-1.59, -0.9, 0.15], [-0.94, -2.36, 0.37], [0.08, 0.32, -1.09]]}, {"site": "O3", "mean": -1.8, "tensor": [[-2.41, -1.11, 0.45], [-1.05, -1.96, 0.15], [0.31, 0.12, -1.04]]}, {"site": "O4", "mean": -1.61, "tensor": [[-1.31, -0.19, -0.54], [-0.08, -1.35, -0.43], [-0.32, -0.4, -2.15]]}, {"site": "O5", "mean": -1.57, "tensor": [[-1.72, 0.01, -0.59], [0.12, -1.24, 0.06], [-0.64, -0.08, -1.74]]}, {"site": "O6", "mean": -1.58, "tensor": [[-1.93, 0.24, 0.71], [0.32, -1.11, -0.23], [0.65, -0.2, -1.69]]}], "infrared_active_frequencies_cm-1": [17, 89, 98, 118, 135, 146, 161, 162, 167, 171, 183, 184, 206, 229, 240, 260, 270, 313, 314, 314, 319, 343, 355, 390, 393, 474, 475, 475, 477, 497, 500, 532, 536, 577, 578, 689, 699, 727, 748, 987, 996, 1009, 1013, 1115, 1117, 1123, 1126, 1234, 1253, 1267, 1358], "permittivity_that_each_adds": null, "other_optical_frequencies_cm-1": [41, 82, 92, 97, 109, 116, 118, 137, 140, 156, 156, 159, 169, 188, 190, 200, 227, 236, 246, 255, 322, 328, 346, 350, 361, 370, 402, 403, 461, 463, 466, 467, 493, 495, 544, 545, 578, 582, 677, 681, 795, 813, 912, 912, 1054, 1060, 1077, 1084, 1158, 1185, 1226, 1241, 1250, 1274], "highest_polar_longitudinal_frequency_cm-1": 1358}, "ground_state": {"method": "r²SCAN", "program": "our DFT code", "energy_above_hull_meV_per_atom": 0, "magnetic_order_without_4f_moments": "none"}, "notes_on_the_results": {"notes": ["The static permittivity is too unsure to count as a result. A polar vibration, at 17 cm⁻¹, is too near zero to tell whether the crystal would distort, since for such a vibration a real frequency under 23 cm⁻¹ can't be told from an imaginary one. As calculated, the static permittivity would be 6.37 along b, and from 6.06 to 31.8 in the plane of a and c, with a mean of 14.8. The polar vibrations' mean frequency, weighted by what each adds and taken over inverse squares, is only roughly 20 cm⁻¹.", "The lowest optical vibration's kinetic energy is 71% K and 18% O, and the highest one's 55% O and 45% P.", "The structure's symmetry forbids piezoelectricity."]}, "run_times": {"this_property": ["Our DFT code, r²SCAN DFPT Γ-point phonons, permittivity and Born charges with their ground state (36 atoms, 24 k-points): 15 min on 16 vCPUs (AMD EPYC)."]}}